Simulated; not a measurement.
{"formula": "HfZrMnCo", "space_group": "P4mm", "property": "magnetocrystalline anisotropy and orbital moments", "method": {"name": "r²SCAN with spin–orbit coupling, in the projected form, by second variation, summed by tetrahedra", "program": "dft", "known_error": "On 20 ferromagnetic metals in our tests, given their measured structures and orders, it had the measured easy direction for 16 and the anisotropy constant within a factor of two for 10, but another order can reverse its sign. r²SCAN has no unique form for spins that can tilt. On 60 random magnets with small cells, in the DFT code but with smearing, older PAW data and coarser k-meshes, the spin–orbit part in its multicollinear form, which we trust less, differed from the projected form's by a median of 21%, and had the other sign for 6. In the projected form, second variation came within 10% of self-consistent runs for 56 of the 58 of those that had both."}, "notes": ["With so heavy an element, second variation can be a third off a self-consistent result.", "The anisotropy is for 0 K, and includes the dipolar energy. We haven't tested the orbital moments against measurements.", "The remaining notes are on the crystal's structure and ground state.", "r²SCAN puts the magnetic metals Cr, Fe and Co too low in energy beside many of their compounds, so one that has been made can seem unstable, most of all where that element is among its competing phases.", "r²SCAN can give a metal moments that are too large, or that the real one lacks, and can choose the wrong order."], "caution": "The crystal's structure or ground state is in some doubt; see the notes after the results.", "values": {"anisotropy_constant_MJ_per_m3": 2.65, "anisotropy_energy_meV_per_magnetic_atom": 0.57, "easy_axis": "c", "direction_is_clear_of_the_k_point_error": true, "orbital_moments_μB": {"spins along c": {"Hf": -0.037, "Zr": -0.017, "Mn": -0.035, "Co": 0.058}, "spins along a": {"Hf": -0.023, "Zr": -0.015, "Mn": -0.018, "Co": 0.059}}}, "structure": {"cell": {"a": 3.165, "c": 6.851}, "sites": [["Hf", "1a", 0, 0, 0], ["Zr", "1a", 0, 0, 0.5271], ["Mn", "1b", 0.5, 0.5, 0.2552], ["Co", "1b", 0.5, 0.5, 0.7746]], "relaxed_in": "r²SCAN", "starting_structure": "a calculated one from the Alexandria database"}, "ground_state": {"method": "r²SCAN", "program": "dft", "energy_above_hull_meV_per_atom": 94, "magnetic_order": "antiferromagnetic", "kind_of_order_is_decided_in_this_method": false}, "notes_on_the_results": {"notes": ["In the calculated order, spins are parallel out to 3.17 Å, and opposed in all of the Co–Mn pairs at 3.29 Å and in none at 3.56 Å. The real crystal's pattern can be another.", "Spin–orbit coupling is added to the collinear state by second variation. In r²SCAN the spin moments within atomic spheres are Hf ±0.15, Zr ±0.45, Mn ±3.39, Co ±1.47 μB. The magnetic atoms are taken to be those of Mn and Co.", "The easy axis is c. Spins at right angles to it, along a, cost 0.57 meV per magnetic atom more, so K = 2.65 MJ/m³, to within about 0.19 from the k-points and how they are summed.", "In meV per magnetic atom, the energy along a less that along c is made of +0.54 from spin–orbit coupling in second variation with smearing, +0.08 from removing the smearing and −0.06 from the dipolar fields between the atoms (without a sample's shape). Half the change in each element's spin–orbit energy is Hf +0.43, Zr +0.17, Mn −0.03, Co −0.04. That splits what two elements cause together equally between them, and would add up to the first part if second order were exact.", "Orbital moments are means over a site's atoms, projected on orthogonalised (Löwdin) atomic orbitals, in second variation, and positive where parallel to the atom's spin.", "The dipolar part is summed over the spin density of the run without spin–orbit coupling. It leaves out each atom's field on itself, taking an atom to be all the points that lie nearest to it.", "In its projected form, r²SCAN sees the spin density only along the direction that is being tested, so a tilt of the spins away from that direction has no exchange field.", "The finest k-mesh has 7,776 points. The directions' energies are summed on it by tetrahedra, which have no smearing but converge more slowly with the k-mesh. The density, the spin and orbital moments and the elements' shares have a Gaussian smearing of 0.1 eV. The PAW data and the cutoff, of 561 eV, are the defaults of the DFT code.", "The remaining notes are on the crystal's structure and ground state.", "The magnetic order is undecided, since the lowest states are too close to rank with confidence."]}, "run_times": {"this_property": ["r²SCAN single point (8 atoms, 288 k-points, spin-polarised): 30 s on 4 vCPUs (Intel Xeon).", "NumPy and SciPy, dipolar sum over the spin density: 4 s on 4 vCPUs (Intel Xeon).", "r²SCAN single point with force-theorem magnetic anisotropy, continued from the converged state, 2 runs (8 atoms, 288 k-points, spin-polarised): 5.3 min (2,304-point k-mesh for the non-self-consistent bands) and 11 min (7,776-point k-mesh for the non-self-consistent bands) on 4 vCPUs (Intel Xeon).", "Together these used 67 vCPU-minutes."]}}